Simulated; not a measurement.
{"formula": "KSn2P2", "space_group": "R-3m", "property": "electric field gradients and quadrupole couplings", "method": {"name": "r²SCAN+rVV10", "program": "dft", "known_error": "In our tests on 74 crystals, 83 quadrupole couplings of various elements lay typically 10% from the measured ones, and within 25% four times in five, though small ones can be far off."}, "notes": ["The gradients are for atoms at rest. Vzz is the tensor's principal value of largest size. A coupling is the size of eQVzz/h, for the isotope's tabulated quadrupole moment Q (Stone, IAEA, INDC(NDS)-0833, 2021).", "Spin–orbit coupling is left out, which can move the gradients at and beside Sn. In our tests it moved some heavy elements' by next to nothing, and Bi's in Bi₂Se₃ by over half."], "caution": "Some of these results are doubtful; see the notes after them.", "structure": {"cell": {"a": 3.94, "c": 29.001}, "sites": [["K", "3a", 0, 0, 0], ["Sn", "6c", 0, 0, 0.2095], ["P", "6c", 0, 0, 0.4138]], "relaxed_in": "r²SCAN+rVV10", "starting_structure": "a calculated one, made by putting other elements into a structure from the Materials Project or the Crystallography Open Database and relaxing it with the learned potential PET-OMat"}, "values": {"sites": {"K": {"Vzz_1e21_V_per_m2": -1.71, "asymmetry": 0.0, "Vzz_axis": "along c", "isotope": "39K", "quadrupole_coupling_size_MHz": 2.49, "highest_NQR_line_MHz": 1.25}, "Sn": {"Vzz_1e21_V_per_m2": -5.53, "asymmetry": 0.0}, "P": {"Vzz_1e21_V_per_m2": -3.11, "asymmetry": 0.0}}}, "ground_state": {"method": "r²SCAN+rVV10", "program": "dft", "energy_above_hull_meV_per_atom": 0, "magnetic_order": "none"}, "notes_on_the_results": {"notes": ["At Sn and P, a coarser mesh of k-points may change the gradient by up to a quarter, or by 0.04 × 10²¹ V/m² where it is small."]}, "run_times": {"this_property": ["r²SCAN+rVV10 single point with electric field gradients, 2 runs (5 atoms): 8 s (2,000 k-points) and 9 s (3,267 k-points) on 16 vCPUs (Intel Xeon)."]}}